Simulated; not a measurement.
{"formula": "BaNp2F11", "space_group": "Ibam", "property": "magnetic ground state among collinear orders", "method": {"name": "r²SCAN", "program": "dft", "known_error": "On compounds of Ce, Yb and the actinides in our tests, it told rightly whether a magnet has a net moment or is an antiferromagnet in 29 of 41, and gave moments to 30 of 43 that have no magnetic order."}, "notes": ["The moments are spins alone, and a site's is that within a sphere whose radius is about 0.4 of its atom's shortest bond.", "The values with spin–orbit coupling rest on a further run, with no atom moved and the spins started along c. All the others leave it out. A small change in an actinide's spin doesn't show that the coupling matters little.", "A partly filled 5f shell has several states in r²SCAN, and a calculation can end in one that is up to 0.1 eV per atom above the lowest, with another gap and another ranking of the magnetic orders.", "The moments on neptunium are the spins alone, without the orbital moment, which opposes the spin and is usually as large or larger. The real moments on neptunium, and their order, may be quite different, or they may vanish.", "The fillings of the 5f orbitals in these states weren't compared, so some of the difference between them may not be a coupling of the spins.", "r²SCAN can give a metal moments that are too large, or that the real one lacks, and can choose the wrong order."], "caution": "Some of these results are doubtful; see the notes after them.", "structure": {"cell": {"a": 8.464, "b": 10.68, "c": 12.184}, "sites": [["Ba", "4a", 0, 0, 0.25], ["Np", "8j", 0.1443, 0.3209, 0], ["F", "4d", 0.5, 0, 0], ["F", "8j", 0.1344, 0.7161, 0], ["F", "16k", 0.0904, 0.1955, 0.1286], ["F", "16k", 0.2399, 0.0736, 0.378]], "relaxed_in": "r²SCAN", "starting_structure": "a calculated one from the Alexandria database"}, "values": {"magnetic_order": "antiferromagnetic", "kind_of_order_is_decided_in_this_method": false, "net_moment_μB_per_formula_unit": 0.0, "site_moments_μB": {"Np": [2.15, -2.15]}, "with_spin_orbit": {"sizes_of_spin_moments_μB": {"Np": 2.02}, "net_spin_moment_μB_per_formula_unit": 0.0}, "without_it_on_the_same_k_points": {"sizes_of_spin_moments_μB": {"Np": 2.15}, "net_spin_moment_μB_per_formula_unit": 0.12}, "list_of_orders": [{"order": "the ground state's order (spins opposed in all of the Np–Np pairs at 4.49 Å, none at 4.55 Å, none at 6.54 Å and all at 6.58 Å)", "energy_meV_per_magnetic_atom": -137}, {"order": "spins opposed in half of the Np–Np pairs at 4.49 Å, half at 4.55 Å, half at 6.54 Å and half at 6.58 Å", "energy_meV_per_magnetic_atom": -136}, {"order": "spins opposed in all of the Np–Np pairs at 4.49 Å, all at 4.55 Å, all at 6.54 Å and none at 6.58 Å", "energy_meV_per_magnetic_atom": -134}, {"order": "spins opposed in none of the Np–Np pairs at 4.49 Å, all at 4.55 Å, all at 6.54 Å and all at 6.58 Å", "energy_meV_per_magnetic_atom": -133}, {"order": "parallel spins", "energy_meV_per_magnetic_atom": 0}]}, "ground_state": {"method": "r²SCAN", "program": "dft", "energy_above_hull_meV_per_atom": 3}, "notes_on_the_results": {"notes": ["By their coarse meshes of k-points, the list's energies can be several meV off.", "The magnetic order is undecided, since the lowest states are too close to rank with confidence. One of them has a net moment of 2.5 μB per formula unit, and the values are for another. Spins are opposed in all of the Np–Np pairs at 4.49 Å and in none at 4.54 Å. The spins form (101) layers 1.5 to 2.0 Å apart, two up and two down. The pairs that F bridges at over 140° are Np–F–Np at 4.49 Å (159°), all opposed; and Np–F–Np at 4.54 Å (180°), all parallel.", "This is the lowest state found from ten collinear starts. The list's distances and energies, per Np, are from rougher runs with fewer k-points, on the structure relaxed from parallel spins. With the two compared states relaxed and with the full k-points, this state lies 142 meV per Np below parallel spins. The list leaves out further states, from +0.2 up.", "The ground state's Fermi level lies less than 0.1 eV above a gap of about 0.5 eV, with 2 electrons between them for every 28 atoms, and less than 0.1 eV below a gap of about 1.3 eV, with 2 holes between them for every 28 atoms. r²SCAN puts the filled 5f levels of neptunium too high and the empty ones too low, which can close a gap. Such salts are usually insulators, so the real crystal may well have a gap."]}}